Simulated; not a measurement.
{"formula": "Ca2Rh3IrSn4", "space_group": "P-4m2", "property": "plasma frequency and Fermi velocity", "method": {"name": "r²SCAN", "program": "The DFT code and BoltzTraP2 26.3.1", "known_error": "In our tests on 28 metals, its plasma frequencies missed the measured ones by 13% in the median and were mostly too high, most of all in the magnets Fe and FeSn, at 1.7 and 2.6 times the measured."}, "notes": ["BoltzTraP2 interpolated the bands from 252 irreducible k-points. The sums over the Fermi surface are at 300 K, without spin–orbit coupling. The plasma frequency is Drude's, unscreened. All electrons are taken to have one mean free path λ, which isn't calculated. Correlations that make electrons heavier are left out."], "values": {"plasma_frequency_eV": 3.71, "rms_fermi_velocity_1e5_m_per_s": 4.86, "resistivity_times_mean_free_path_1e-16_ohm_m2": 18.7, "lowest_plasma_frequency_eV": 2.49, "highest_plasma_frequency_eV": 4.19, "resistivity_times_mean_free_path_along_best_axis_1e-16_ohm_m2": 14.6, "resistivity_times_mean_free_path_along_worst_axis_1e-16_ohm_m2": 42.9}, "structure": {"cell": {"a": 4.434, "c": 10.834}, "sites": [["Ca", "2g", 0, 0.5, 0.24], ["Rh", "1a", 0, 0, 0], ["Rh", "2g", 0, 0.5, 0.632], ["Ir", "1b", 0.5, 0.5, 0], ["Sn", "1c", 0.5, 0.5, 0.5], ["Sn", "1d", 0, 0, 0.5], ["Sn", "2g", 0, 0.5, 0.871]], "relaxed_in": "r²SCAN", "starting_structure": "a calculated one from the Alexandria database"}, "ground_state": {"method": "r²SCAN", "program": "dft", "energy_above_hull_meV_per_atom": 21, "magnetic_order": "none"}, "notes_on_the_results": {"notes": ["The plasma frequency is 4.19 eV in the ab plane and 2.49 along c, with a root mean square of 3.71. On their own k-mesh, these sums have 0.47 states per eV and atom at the Fermi level.", "The resistivity times λ is 14.6 × 10⁻¹⁶ Ω m² in the ab plane and 42.9 along c, with a harmonic mean of 18.7."]}, "run_times": {"this_property": ["r²SCAN single point with band energies (10 atoms, 200 k-points, bands at 50 k-points): 31 s on 4 vCPUs (AMD EPYC).", "r²SCAN single point with band energies, 4 runs (10 atoms, 200 k-points): from 15 s (bands at 105 k-points) to 40 s (bands at 320 k-points) on 16 vCPUs (AMD EPYC), summing to 2.0 min.", "BoltzTraP2, band interpolation and Boltzmann transport, 3 runs (10 atoms, 10 bands): from 4 s (252 irreducible k-points) to 5 s (105 irreducible k-points) on 4 vCPUs (AMD EPYC), summing to 14 s.", "Together these used 36 vCPU-minutes."]}}